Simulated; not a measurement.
{"formula": "Bi2NiTiO6", "space_group": "R3", "property": "magnetic ordering temperature, exchange couplings and magnons", "method": {"name": "r²SCAN+U (U = 2.4 eV on Ni and 1.4 eV on Ti) fit to collinear orders' energies, with a classical Monte Carlo", "program": "The DFT code and UppASD 6.0.2", "known_error": "On oxides and fluorides with a U it was mostly too low, and came within a quarter of the measured ordering temperature for 7 of 9 in our first test but only 1 of 11 in a second, where it gave 0.1 to 2 times the measured one, and it was far too high for a ferromagnetic iodide."}, "notes": ["The couplings are from the energies of collinear orders, with the relaxed crystal held. 12 runs were made, in cells of up to 40 atoms. The k-meshes have 16 to 36 points.", "The magnons are from linear spin-wave theory without anisotropy.", "The Curie–Weiss temperature is much rougher than an ordering temperature, and can have the wrong sign where couplings compete.", "A coupling's neighbours are the number of such pairs that an atom of its first site has, on average.", "With the same couplings, quantum spins S would have mean-field and Curie–Weiss temperatures (S + 1)/S times as large as these classical ones.", "With a U the couplings and magnons may still be too strong. Classical spins order too low, which can hide that in the temperature.", "The values leave out spin–orbit coupling.", "The remaining notes are on the crystal's structure and ground state.", "In our tests on oxides of divalent Mn or Ni, the gap in r²SCAN with a U was mostly too narrow, by up to 1.8 eV.", "With spin–orbit coupling a gap in r²SCAN+U is usually too narrow, so it needn't be nearer the real one than the gap without.", "r²SCAN+U can choose the wrong magnetic order, or give one to a crystal that really has none."], "values": {"neel_temperature_K": 6.2, "mean_field_temperature_K": 7.3, "curie_weiss_temperature_K": 0.19, "model_keeps_the_order": true, "magnon_bandwidth_meV": 2.4, "fastest_magnon_speed_km_per_s": 0.86, "slowest_magnon_speed_km_per_s": 0.65, "mean_spins_with_what_they_induce_μB": {"Ni": 2.0}, "chief_couplings": [{"pair": "Ni–Ni", "distance_Å": 5.58, "neighbours": 6, "spins": "parallel", "J_meV": 0.16}, {"pair": "Ni–Ni", "distance_Å": 5.64, "neighbours": 6, "spins": "opposed", "J_meV": 0.01}, {"pair": "Ni–Ni", "distance_Å": 7.93, "neighbours": 6, "spins": "opposed", "J_meV": -0.16}]}, "structure": {"cell": {"a": 5.577, "c": 13.894}, "sites": [["Bi", "3a", 0, 0, 0], ["Bi", "3a", 0, 0, 0.4938], ["Ni", "3a", 0, 0, 0.716], ["Ti", "3a", 0, 0, 0.2193], ["O", "9b", 0.1025, 0.3621, 0.7847], ["O", "9b", 0.1065, 0.768, 0.2828]], "relaxed_in": "r²SCAN+U (U = 2.4 eV on Ni and 1.4 eV on Ti)", "starting_structure": "a calculated one from the Alexandria database"}, "ground_state": {"method": "r²SCAN+U", "program": "dft", "energy_above_hull_meV_per_atom": 27, "magnetic_order": "antiferromagnetic"}, "notes_on_the_results": {"notes": ["They are fitted to E = −Σ J e·e over pairs of unit vectors, so a positive J favours parallel spins. There are 3 couplings, out to 7.9 Å, which take in those of longer bonds. The fit misses the energies by 0.01 meV per spin, where those energies span 1.6 meV per spin.", "All of one atom's couplings add up to: Ni +1.90 meV. In such a sum each counts as positive where it favours this order. In the model, parallel spins lie 0.92 meV per spin above this order, with the structure held.", "In the model this order is stable against every small turn, so no spiral, canting or other order lies lower."]}, "run_times": {"this_property": ["r²SCAN+U single point, 2 runs (20 atoms, 32 k-points, spin-polarised): 19 to 25 s each on 4 vCPUs (AMD EPYC).", "r²SCAN+U single point, 10 runs (spin-polarised): from 14 s (20 atoms, 32 k-points) to 48 s (40 atoms, 3×3×3 k-mesh) on 16 vCPUs (AMD EPYC), summing to 4.1 min.", "UppASD, classical Heisenberg Monte Carlo temperature scan with the model's ground state and spin waves (2 spins and 18 couplings per cell, supercells of some thousands of spins): 15 s on 16 vCPUs (Intel Xeon).", "Together these used 72 vCPU-minutes."]}}